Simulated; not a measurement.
{"formula": "TiNb3O2Cl7", "space_group": "C2/c", "property": "effective masses", "method": {"name": "r²SCAN+U without spin–orbit coupling or phonons, as the bare bands' conductivity masses, averaged over each edge's carriers at 300 K", "program": "The DFT code and BoltzTraP2 26.3.1"}, "notes": ["A carrier's mass is the harmonic mean over directions.", "The distance to the next band is the least at one k-point, among the states within 0.1 eV of the edge.", "A density-of-states mass is that of one band with both spins which would hold as many carriers.", "The moments are held in their order, which a real crystal may have lost at 300 K. Another order, even of nearly the same energy, can halve or double a heavy mass.", "These masses can depend strongly on the U, and with the same U two codes differed by a quarter in one of our tests. Real carriers in such a crystal may hop as small polarons, which are left out.", "Coordinates of k are in the reciprocal axes of the conventional cell.", "The remaining notes are on the crystal's structure and ground state.", "In our tests on five chlorides and bromides, the gap in r²SCAN with a U was up to 1.5 eV too narrow.", "r²SCAN+U can choose the wrong magnetic order, or give one to a crystal that really has none.", "A U can give moments to a compound with one d electron that really has none, as it does the metal SrVO₃, and VO₂, whose ions really pair."], "caution": "Some of these results are doubtful; see the notes after them.", "values": {"electron_mass_mₑ": 6.9, "electron_masses_by_direction_mₑ": {"at 11° from [101]": 3.8, "along b": 8.2, "at 11° from [10−1]": 19}, "electron_density_of_states_mass_mₑ": 3.1, "effective_density_of_conduction_states_at_300_K_per_cm3": 1.4e+20, "conduction_bottom_at": "zone-boundary point k = (0, 1, 0)", "distance_to_the_next_conduction_band_of_its_spin_eV": 0.0, "distance_to_the_conduction_bottom_of_the_other_spin_eV": 0.12, "hole_mass_mₑ": 4.1, "hole_masses_by_direction_mₑ": {"along b": 3.6, "at 6° from a": 3.8, "at 6° from the normal to the ab plane": 5.2}, "hole_density_of_states_mass_mₑ": 2.8, "effective_density_of_valence_states_at_300_K_per_cm3": 1.2e+20, "valence_top_at": "Γ", "distance_to_the_next_valence_band_of_its_spin_eV": 0.0, "distance_to_the_valence_top_of_the_other_spin_eV": 0.0}, "structure": {"cell": {"a": 12.767, "b": 14.731, "c": 12.809, "beta": 95.14}, "sites": [["Ti", "4a", 0, 0, 0], ["Ti", "4e", 0, 0.1124, 0.25], ["Nb", "8f", 0.1342, 0.2293, 0.6067], ["Nb", "8f", 0.1364, 0.3091, 0.3926], ["Nb", "8f", 0.2055, 0.1303, 0.4396], ["O", "8f", 0.0925, 0.1083, 0.5404], ["O", "8f", 0.0974, 0.1872, 0.3338], ["Cl", "4e", 0, 0.3791, 0.25], ["Cl", "4e", 0, 0.7937, 0.25], ["Cl", "8f", 0.0109, 0.3037, 0.9975], ["Cl", "8f", 0.1091, 0.0135, 0.8509], ["Cl", "8f", 0.1165, 0.1011, 0.1084], ["Cl", "8f", 0.1683, 0.3787, 0.6959], ["Cl", "8f", 0.1694, 0.468, 0.4524], ["Cl", "8f", 0.2486, 0.3355, 0.253]], "relaxed_in": "r²SCAN+U (U = 1.4 eV on Ti)", "starting_structure": "a calculated one from the Materials Project"}, "ground_state": {"method": "r²SCAN+U", "program": "dft", "energy_above_hull_meV_per_atom": 0, "magnetic_order": "ferromagnetic", "kind_of_order_is_decided_in_this_method": false}, "notes_on_the_results": {"notes": ["The gap of these bands, 1.06 eV, is well under HSE06's, 1.78, but HSE06 can overstate the gaps of such compounds, so either may be the nearer.", "The remaining notes are on the crystal's structure and ground state.", "The magnetic order is undecided, since the lowest states are too close to rank with confidence.", "The gap depends on the order: in r²SCAN+U and on the same k-points, another state, with opposed spins and no net moment, has a gap that is 0.05 eV wider."], "on_the_method": {"known_error": "We have no test on magnets or on bands as narrow as its electrons' and holes', whose masses depend strongly on the functional and the U, and whose real carriers often hop as small polarons."}}, "run_times": {"this_property": ["r²SCAN+U single point with band energies, 7 runs (52 atoms, 48 k-points, spin-polarised): from 71 s (bands at 22 k-points) to 6.1 min (bands at 160 k-points) on 16 vCPUs (AMD EPYC), summing to 32 min.", "BoltzTraP2, band interpolation and Boltzmann transport (52 atoms, 17 bands, 210 irreducible k-points): 4 s on 4 vCPUs (Intel Xeon).", "Together these used 8.4 vCPU-hours."]}}